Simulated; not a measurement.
{"formula": "Pd7ZnP2Te2", "space_group": "I4/mmm", "property": "electric field gradients and quadrupole couplings", "method": {"name": "r²SCAN", "program": "dft", "known_error": "In our tests on 74 crystals, 83 quadrupole couplings of various elements lay typically 10% from the measured ones, and within 25% four times in five, though small ones can be far off."}, "notes": ["Spin–orbit coupling is left out, which can move the gradients at and beside Te. In our tests it moved some heavy elements' by next to nothing, and Bi's in Bi₂Se₃ by over half."], "caution": "Some of these results are doubtful; see the notes after them.", "values": {"sites": null}, "structure": {"cell": {"a": 3.917, "c": 28.248}, "sites": [["Pd", "2a", 0, 0, 0], ["Pd", "4e", 0, 0, 0.1967], ["Pd", "8g", 0, 0.5, 0.0703], ["Zn", "2b", 0, 0, 0.5], ["P", "4e", 0, 0, 0.1149], ["Te", "4e", 0, 0, 0.2933]], "relaxed_in": "r²SCAN", "starting_structure": "a calculated one from the Alexandria database"}, "ground_state": {"method": "r²SCAN", "program": "dft", "energy_above_hull_meV_per_atom": 79, "magnetic_order": "none"}, "notes_on_the_results": {"notes": ["The gradients are for atoms at rest. Vzz is the tensor's principal value of largest size, in 10²¹ V/m², and η its asymmetry. C_Q is the size of eQVzz/h, for ⁶⁷Zn, which has spin 5/2 and Q = +122 mb (Stone, IAEA, INDC(NDS)-0833, 2021). A site's number counts its element's sites in the structure's order. None is given as a value, since a gradient at Zn didn't settle.", "The gradient at Zn didn't settle, since its Vzz of about −0.09 changes by 0.07 on a coarser mesh of k-points.", "Vzz at other sites: Pd1 −3.06, Pd2 −4.95, Pd3 +2.41, P −3.44, Te −18.1. Vzz at Pd is unsure, since it's what is left of large parts that cancel, on which our codes have disagreed.", "At another element's site that isn't called unsure, a coarser mesh of k-points may change the gradient by up to a quarter, or by 0.04 × 10²¹ V/m² where it is small."]}, "run_times": {"this_property": ["r²SCAN single point with electric field gradients (12 atoms, 1,024 k-points): 21 s on 16 vCPUs (Intel Xeon).", "r²SCAN single point with electric field gradients (12 atoms, 400 k-points): 43 s on 4 vCPUs (Intel Xeon).", "Together these used 8.5 vCPU-minutes."]}}